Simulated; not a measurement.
{"formula": "BiCuPdSe3", "space_group": "P2_12_12_1", "property": "point defect", "of": {"defect": "F on Se's site", "site": ["Se", "4a", 0.2284, 0.1331, 0.9124]}, "method": {"name": "r²SCAN supercell at one k-point, searched from several starting structures in PBEsol, corrected for its size, and set against HSE06's band edges", "program": "VASP 6.6.1, with our DFT code for the band edges and the permittivity, and pydefect 0.10.1 for the correction"}, "notes": ["Charges from +1 to −3 were calculated, in a supercell of 48 atoms whose images lie 9.5 Å apart. There, at one mean-value k-point, away from Γ, VASP relaxed 22 defect structures with PBEsol, and then, with r²SCAN, the best at each charge that the defect held. A relaxation stops, often at its first step in the second functional, once it is predicted to gain under 4 meV more in the first or 8 meV in the second, and that gain is counted. One that runs out of steps may have up to 50 meV left. The size correction (after Kumagai and Oba) uses a static permittivity of 29 to 35 by axis, from our DFT code's perturbation theory with r²SCAN. That functional gives this crystal a direct gap of only 0.53 eV, so the permittivity is a rough one, from a coarse k-mesh that avoids the points of high symmetry. Of three sites it is on the one that is lowest at a charge of +1, by 0.26 and 0.33 eV in PBEsol. Its other charges were started only there, and on another site its levels may differ.", "F₂ is taken as no richer than at 1000 K and 1 bar, and all else is at 0 K.", "The remaining notes are on the crystal's structure and ground state.", "r²SCAN puts Cu's and Ag's filled d levels too high, so such a compound's gap is typically 0.6 to 1.1 eV too narrow, and can close."], "caution": "Some of these results are doubtful; see the notes after them.", "structure": {"cell": {"a": 5.125, "b": 8.054, "c": 13.437}, "sites": [["Bi", "4a", 0.0879, 0.1216, 0.1326], ["Cu", "4a", 0.0301, 0.1147, 0.4393], ["Pd", "4a", 0.0068, 0.6342, 0.7503], ["Se", "4a", 0.2284, 0.1331, 0.9124], ["Se", "4a", 0.2331, 0.6331, 0.9142], ["Se", "4a", 0.2463, 0.3822, 0.7026]], "relaxed_in": "r²SCAN", "starting_structure": "a measured one from the Crystallography Open Database"}, "values": {"host_band_gap_eV": 1.0, "stable_charges": [1, -1], "transition_levels": [{"charges": "+1/-1", "above_valence_band_eV": 0.75, "below_conduction_band_eV": 0.25}], "formation_energy_with_fermi_level_at_valence_band_top_eV": {"+1": 0.8, "-1": 2.3, "-2": 3.49}, "formation_energy_with_fermi_level_in_mid_gap_eV": 1.3, "growth_for_these_energies": {"favours_the_defect": "most", "chemical_potentials_from_elements_at_0_K_eV": {"F": -3.34, "Se": -0.48}, "in_equilibrium_with": ["solid PdSe from the Materials Project", "solid BiPdSe from the Materials Project", "solid BiF₃ from the Materials Project", "solid PdCu₃ from the Materials Project"]}}, "ground_state": {"method": "r²SCAN", "program": "our DFT code", "energy_above_hull_meV_per_atom": 0, "magnetic_order": "none"}, "notes_on_the_results": {"notes": ["Aligned by the mean electrostatic potential, HSE06's valence-band top lies 0.43 eV below r²SCAN's, and its conduction-band bottom 0.09 eV above r²SCAN's, whose gap is 0.48 eV with the supercell's settings. These values leave out spin–orbit coupling, which narrows the ground state's gap by 0.09 eV. Unless it is said below, a deep level stays put while those edges move, so its depth changes by that edge's shift.", "The level (+1/−1) takes more than one electron at once (negative U), and there the charge 0 lies 0.25 eV higher by a hydrogen-like estimate.", "At a charge of +1, it has 1 Bi at 2.20 Å and 1 Pd at 2.27 Å, where Se had 1 Cu at 2.38 Å, 1 Pd at 2.50 Å and 2 Bi at 2.77 to 3.05 Å (of which 1 Bi is now 3.52 Å away and 1 Cu is now 3.67 Å away), and lies 0.5 Å off the site, and one Cu atom has moved 1.0 Å away from the defect's site. At a charge of −1, it has 1 Cu at 2.15 Å and 2 Bi at 2.35 to 2.56 Å, where Se had 1 Cu at 2.38 Å, 1 Pd at 2.50 Å and 2 Bi at 2.77 to 3.05 Å (of which 1 Pd is now 3.47 Å away), and lies 1.1 Å off the site, and one Bi atom has moved 1.1 Å towards the defect's site.", "At a charge of −1 the extra electrons spread widely from each of the search's usual starting structures that settled in PBEsol, whose conduction band lies too low. So four distorted starting structures were relaxed again at a k-point where that band lies 0.12 eV higher. The lowest structure that kept those electrons localised was relaxed in r²SCAN at the usual k-point, and kept them there too.", "At a charge of −2, where it isn't stable, the last carriers may be the band's own, which only so small a cell holds near the defect. Only the nearest neighbours are listed, so longer bonds may be left out.", "The remaining notes are on the crystal's structure and ground state.", "The ground state's band edges weren't searched for again with spin–orbit coupling, so its gap with that may be too wide."], "on_the_method": {"known_error": "Twenty donors' levels were 0.15 eV from measured ones on average, but the seven deeper than 0.1 eV were 0.4 off and the worst 1.4; formation energies were 0.5 eV off for Schottky and Frenkel pairs, nearly all in halides, and a like calculation of neutral oxygen vacancies was 0.8 eV off."}}, "run_times": {"this_property": ["Our DFT code, HSE06 single point with band energies (24 atoms, 30 k-points, bands at 9 k-points): 12 min on 32 vCPUs (AMD EPYC).", "Our DFT code, r²SCAN single point with band energies (24 atoms, 54 k-points, bands at 4 k-points): 23 s on 16 vCPUs (AMD EPYC).", "Our DFT code, r²SCAN DFPT permittivity and Born charges with their ground state (24 atoms, 30 k-points): 36 min on 16 vCPUs (AMD EPYC).", "Our DFT code, r²SCAN DFPT Γ-point phonons with their ground state (24 atoms, 30 k-points): 6.2 h on 16 vCPUs (AMD EPYC).", "pydefect, finite-size charge corrections, 23 runs: 2 to 3 s each on 4 vCPUs (AMD EPYC), summing to 57 s.", "Its runs, timed or not, include those on the perfect crystal, and any on an element, but not those behind its hull of competing phases."]}}